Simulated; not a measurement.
{"formula": "Ba8SrMg2", "space_group": "C2/m", "property": "magnetic ground state among collinear orders", "method": {"name": "r²SCAN", "program": "dft", "known_error": "On metals with no moment on V to Ni or in an f shell in our tests, it told rightly whether a magnet has a net moment or is an antiferromagnet in 4 of 7, gave moments to 7 of 18 that have no magnetic order, and made weak magnets' moments several times too large. Its competing phases and elements may have used any of our builds. Put on one zero, their energies agreed within 0.13 meV per atom in nine of ten, but about one magnetic run in fifty ended in another state."}, "notes": ["The moments are spins alone, and a site's is that within a sphere whose radius is about 0.4 of its atom's shortest bond.", "A label such as Ba2 counts that element's sites, in the structure's order.", "The polarisation is averaged over about 0.1 eV."], "caution": "Some of these results are doubtful; see the notes after them.", "values": {"magnetic_order": "ferromagnetic", "kind_of_order_is_decided_in_this_method": false, "net_moment_μB_per_formula_unit": 1.11, "magnetisation_T": 0.021, "site_moments_μB": {"Ba2": 0.1, "Ba3": 0.06, "Ba4": 0.09, "Sr": -0.06, "Mg": -0.04}, "spin_polarisation_at_fermi_level_percent": 21, "list_of_orders": [{"order": "parallel spins", "energy_meV_per_magnetic_atom": 0}, {"order": "no moments", "energy_meV_per_magnetic_atom": 21}]}, "structure": {"cell": {"a": 20.601, "b": 6.448, "c": 10.098, "beta": 113.35}, "sites": [["Ba", "4i", 0.1205, 0, 0.4818], ["Ba", "4i", 0.1904, 0, 0.9505], ["Ba", "4i", 0.34, 0, 0.758], ["Ba", "4i", 0.4451, 0, 0.2686], ["Sr", "2a", 0, 0, 0], ["Mg", "4i", 0.2799, 0, 0.3446]], "relaxed_in": "r²SCAN", "starting_structure": "a calculated one from the Alexandria database"}, "ground_state": {"method": "r²SCAN", "program": "dft", "energy_above_hull_meV_per_atom": 48}, "notes_on_the_results": {"notes": ["By their coarse meshes of k-points, the list's energies can be several meV off.", "The magnetic order is undecided, since the lowest states are too close to rank with confidence. One of them has a net moment of 0.7 μB per formula unit, and the values are for another. DFT often gives a metal weak moments that the real one lacks, so this one's may not be real.", "No state is clearly lower than this one, of those found from eight collinear starts. The list's distances and energies, per magnetic atom, are from rougher runs with fewer k-points, on the structure relaxed from parallel spins. With the two compared states relaxed and with the full k-points, the best other state lies 19.1 meV per magnetic atom higher. One rougher run, whose opposed spins are slight within the atomic spheres, ended 3.3 meV per magnetic atom above parallel spins, and isn't counted among the other states. So parallel spins may lead by less or not at all. The atoms that count as magnetic here are 3/4 of the Ba and all of the Sr."]}}